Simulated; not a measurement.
{"formula": "RbEu(SO4)2", "space_group": "C2/c", "property": "band gap and magnetic moments under pressure", "method": {"name": "r²SCAN, from cells of slightly less and more volume with the shape and atoms relaxed, at 0 K", "program": "dft", "known_error": "In our tests of r²SCAN on nine mostly stiff crystals without moments, the gap's dE/d ln V was on average 1.0 eV from the measured one and its dE/dP 7 meV per GPa, though a soft crystal's error per GPa can be many times that, and those tests say nothing of a magnet's slopes."}, "notes": ["The remaining notes are on the crystal's structure and ground state.", "r²SCAN puts Eu's filled 4f levels too high, which narrows the gap of a compound of divalent Eu or closes it, and its volume can be 5% too small. It also binds trivalent Eu too weakly, by about 0.6 eV for each Eu atom beyond its usual error, in our test against measurement.", "Beside the open 4f shell of trivalent Ce, Eu or Yb, the gap in r²SCAN usually opens at the 4f levels, and was 4 to 8 times too narrow in our tests on five oxides.", "r²SCAN can choose the wrong magnetic order, or give one to a crystal that really has none."], "caution": "Some of these results are doubtful; see the notes after them.", "structure": {"cell": {"a": 13.48, "b": 5.395, "c": 9.569, "beta": 102.47}, "sites": [["Rb", "4c", 0.25, 0.25, 0], ["Eu", "4e", 0, 0.1733, 0.25], ["S", "8f", 0.0867, 0.2655, 0.612], ["O", "8f", 0.0221, 0.1959, 0.9092], ["O", "8f", 0.1061, 0.4928, 0.1848], ["O", "8f", 0.1169, 0.2792, 0.4724], ["O", "8f", 0.1443, 0.0654, 0.7017]], "relaxed_in": "r²SCAN", "starting_structure": "a calculated one from the Materials Project"}, "values": {"gap_slope_with_pressure_meV_per_GPa": 20.9, "gap_slope_with_log_volume_eV": -0.66, "least_direct_gap_slope_with_log_volume_eV": -0.54, "log_moment_slope_with_log_volume": 0.07, "hydrostatic_bulk_modulus_GPa": 31.8}, "ground_state": {"method": "r²SCAN", "program": "dft", "energy_above_hull_meV_per_atom": 0, "band_gap_eV": 0.51, "magnetic_order": "ferromagnetic", "kind_of_order_is_decided_in_this_method": false}, "notes_on_the_results": {"notes": ["With 2% less and more volume (steps of 0.02 in ln V), and the shape and atoms relaxed, in the same magnetic order, the pressure changes by +0.68 and −0.59 GPa, which is a bulk modulus of 31.8 GPa. Each 1% of volume changes a by 0.58%, b by 0.16% and c by 0.25%, and the angles too.", "The r²SCAN gap changes by +12 meV when squeezed and by −15 meV when stretched, so dE/d ln V is −0.66 eV and dE/dP is 20.9 meV per GPa.", "The least direct gap changes by +11 meV when squeezed and by −11 meV when stretched, so its dE/d ln V is −0.54 eV and its dE/dP is 17.0 meV per GPa.", "The integral of the spin density's size, which is 0.53 μB per atom, changes by −0.14% when squeezed and by +0.14% when stretched, so d ln m/d ln V is 0.07. The net moment doesn't change.", "A slope of under 1 eV in the volume is within the method's error, so even its sign is unsure.", "The remaining notes are on the crystal's structure and ground state.", "Learned potentials relaxed some other structures of this formula and put them higher, and DFT didn't calculate them, so one may still be lower.", "Its Eu has a moment of about 6 μB, which marks it as trivalent, or nearly so. The real trivalent ion has no moment in its ground state, since its orbital moment, which is left out here, cancels its spin. r²SCAN also puts its one empty majority-spin 4f level at or just above the Fermi level, which closes any real gap or makes it far too narrow.", "The magnetic order is undecided, since the lowest states are too close to rank with confidence."]}, "run_times": {"this_property": ["r²SCAN relaxation in a fixed cell, 9 runs (24 atoms, 120 k-points, spin-polarised): from 30 s (2 steps) to 72 s (5 steps) on 16 vCPUs (AMD EPYC), summing to 7.4 min.", "r²SCAN single point with band energies, 3 runs (24 atoms, 120 k-points, bands at 43 k-points, spin-polarised): 29 to 31 s each on 16 vCPUs (AMD EPYC), summing to 89 s.", "Together these used 2.4 vCPU-hours."]}}